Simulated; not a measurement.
{"formula": "Hf4InAlN2", "space_group": "P-6m2", "property": "optical response and colour of a metal", "method": {"name": "r²SCAN", "program": "dft", "known_error": "In our tests on 21 metals, its reflectance near 633 nm missed the measured one by 4 percentage points in the median, but by 19 to 28 in copper, TiN and AuAl₂, and in an earlier test by 38 in VN."}, "notes": ["The spectrum is that of independent particles, without local fields or spin–orbit coupling. The free electrons' damping isn't calculated, but taken as 0.1 eV. The transitions between bands are smeared by 0.1 eV, and their lifetimes, which would smooth peaks and dips, are left out.", "A reflectance is a flat surface's at normal incidence, and the colour is that of its mirror reflection in daylight. They and ε are means over polarisations. The film is free-standing and has that mean ε, and the sunlight is AM1.5G. The sphere is far smaller than the wavelength, and a value for a range is a mean over photon energy. The dip is the lowest clear local minimum from 390 to 750 nm, and its place is only rough.", "The lowest plasmon is taken as the first energy at which ε₁ rises through zero with an ε₂ under 2, or under 5 if that zero is sharp. The strongest peak of energy loss can lie far higher. Over 8 eV ε₁ often grazes zero, so the plasmon can be many eV wide, and another zero could have counted. Its energy hasn't been tested against measurement."], "values": {"unscreened_plasma_energy_of_free_electrons_eV": 3.94, "least_unscreened_plasma_energy_over_polarisations_eV": 2.77, "polarisation_of_plasmon_and_onset": "across c", "lowest_plasmon_eV": 14.75, "interband_onset_eV": null, "reflectance_percent": {"450 nm": 56, "550 nm": 47, "633 nm": 50, "650 nm": 50}, "permittivity_at_633_nm": {"ε1": 4.2, "ε2": 19}, "dip_in_reflectance": {"wavelength_nm": 560, "reflectance_percent": 47}, "interband_ε2": {"0.5 eV": 30, "0.75 eV": 20, "1 eV": 22, "1.25 eV": 27, "1.5 eV": 23, "2 eV": 18, "3 eV": 16, "5 eV": 7.1}, "colour_CIELAB": {"L*": 75, "a*": 2, "b*": -6, "C*": 7}, "sunlight_absorbed_by_an_opaque_piece_percent": 46, "daylight_through_a_10_nm_film_percent": 23, "width_of_hyperbolic_range_eV": 0.0, "absorption_of_a_small_sphere_in_water_um2_per_um3": {"400 to 700 nm": 12, "700 to 1350 nm": 5.4}, "mean_interband_ε2_from_800_to_2500_nm": 23}, "structure": {"cell": {"a": 3.211, "c": 14.502}, "sites": [["Hf", "2g", 0, 0, 0.3436], ["Hf", "2h", "1/3", "2/3", 0.1695], ["In", "1a", 0, 0, 0], ["Al", "1d", "1/3", "2/3", 0.5], ["N", "2i", "2/3", "1/3", 0.2559]], "relaxed_in": "r²SCAN", "starting_structure": "a calculated one from the Open Quantum Materials Database"}, "ground_state": {"method": "r²SCAN", "program": "dft", "energy_above_hull_meV_per_atom": 19, "magnetic_order": "none"}, "notes_on_the_results": {"notes": ["The free electrons' plasma energy is 3.94 eV (4.4 across c and 2.8 along c). The plasmon is given for light polarised across c, where the crystal conducts best. That polarisation's ε₁ first rises through zero at 0.86 eV, but with an ε₂ of 20 that is too damped to count as a plasmon. The lowest zero that is sharp, or has little loss, is the plasmon at 14.75 eV.", "Up to 8 eV, the mean ε₂ of the transitions between bands has local peaks of 27 at 1.2 eV, 23 at 2.5 eV and 7.5 at 7.3 eV. For light polarised across c, the ε₂ of the transitions between bands is already over 1 at 0.3 eV, the lowest energy that is looked at, so no onset is given. A clear window, in which it stays under 1 just above the plasmon, is looked for only where the plasmon lies under 5 eV.", "The absorption of a small sphere of it in water has no strong, clear peak between 0.5 and 5 eV, but rises to 62 μm² per μm³ by 5 eV. The sphere's plasmon needs ε₁ near −3.5 and a small ε₂.", "From 6.09 eV to 7.19 eV, ε₁ is negative for one polarisation and positive for another, and that is the widest of several such stretches. But to count as hyperbolic it has to be larger in size than ε₂ in both, and no such range is 0.05 eV wide. Within that stretch it comes nearest at 6.59 eV, where ε is 0.74 + 5.8i across c and −0.77 + 5.9i along c."]}, "run_times": {"this_property": ["r²SCAN single point with independent-particle optics (8 atoms, 588 k-points, 127 bands, k·p interpolation between the k-points): 91 s on 4 vCPUs (AMD EPYC)."]}}